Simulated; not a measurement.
{"formula": "GeAsSe", "space_group": "Pnna", "property": "doping limits", "method": {"name": "r²SCAN+rVV10 supercells of the charged native defects, at one k-point, corrected for their size, and set against HSE06's band edges, with the energies of some that come near setting a limit from a larger supercell of 96 atoms", "program": "VASP 6.6.1, with our DFT code for the band edges and the permittivity, and pydefect 0.10.1 for the correction", "known_error": "Where two crystals' limits differed by 0.75 eV or more, the one with the lower value had reached the higher measured carrier density in 26 of 26 p-type pairs, mostly against three oxides, and 36 of 47 n-type ones, and in wide gaps the limits can be too hopeful by 0.7 eV or more."}, "notes": ["The limits are from vacancies of Ge, As and Se; the vacancy of a whole As₂ group; interstitial Ge, As and Se; the antisites Ge on As, Ge on Se, As on Ge, As on Se, Se on Ge and Se on As. Net charges are in brackets, with any spin. The elements' usual charges are no guide here, so each is taken with its electrons paired at growing charges of both signs, up to one that is too great for it, and beyond 4 only as far as its ions' full charges lead. Unpaired electrons are tried where one of those states has a level for them. A listed state needn't be the defect's stable one anywhere in the gap, and at a high charge may include carriers that the host traps beside it. A defect that rebuilds its bonds in a way that wasn't calculated may cost less, which would make a limit too hopeful. No group was calculated as an interstitial. The supercell has 48 atoms, and its images lie 10.2 Å apart. There, at one mean-value k-point, away from Γ, VASP relaxed 294 defect structures with PBEsol, and then, with r²SCAN+rVV10, each defect's best at each charge that it held. A relaxation stops, often at its first step in the second functional, once it is predicted to gain under 4 meV more in the first or 8 meV in the second, and that gain is counted. One that runs out of steps may have up to 50 meV left. The size correction (after Kumagai and Oba) uses a static permittivity of 7.4 to 12.9 by axis.", "A limit is the Fermi level at which the first of these native defects costs nothing, and says nothing of whether a dopant dissolves or is shallow.", "The remaining notes are on the crystal's structure and ground state.", "The gap in r²SCAN+rVV10 is typically 20 to 30% too narrow, by our tests."], "structure": {"cell": {"a": 5.085, "b": 10.188, "c": 11.907}, "sites": [["Ge", "4c", 0.25, 0, 0.2343], ["Ge", "4d", 0.7052, 0.25, 0.25], ["As", "8e", 0.0785, 0.5855, 0.8688], ["Se", "8e", 0.0716, 0.6566, 0.39]], "relaxed_in": "r²SCAN+rVV10", "starting_structure": "a measured one from the Crystallography Open Database"}, "values": {"host_band_gap_eV": 2.27, "p_type_limit_above_valence_band_eV": 0.41, "n_type_limit_below_conduction_band_eV": null, "growth_for_these_limits": "the best for each doping"}, "ground_state": {"method": "r²SCAN+rVV10", "program": "our DFT code", "energy_above_hull_meV_per_atom": 0, "magnetic_order": "none"}, "notes_on_the_results": {"notes": ["Aligned by the mean electrostatic potential, HSE06's valence-band top lies 0.21 eV below r²SCAN+rVV10's, and its conduction-band bottom 0.25 eV above r²SCAN+rVV10's, whose gap is 1.81 eV with the supercell's settings. The chemical potentials are bounded by the crystal's competing phases, calculated in our DFT code with r²SCAN+rVV10 at 0 K. Any lower form of its own formula is ignored.", "With r²SCAN+rVV10, VASP also relaxed the defects that come within 0.2 eV of setting the p-type limit in a larger supercell, of 96 atoms whose images lie 14.4 Å apart, and corrected them likewise. That changed their energies by +0.01 eV for Se on As (+). The results include those changes, while the structures and the other defects' energies are the first cell's. The first cell alone gave a p-type limit of 0.42 eV. In our tests, doubling the cell once more moved such defects' pinning levels by 0.03 eV on average, either way, and by 0.16 at most.", "p-type limit: 0.41 eV, counted from the valence-band top into the gap. With the Fermi level there, Se on As (+) costs nothing. This is in the growth that favours p-type doping most, with chemical potentials, counted from the elements at 0 K, of −0.18 eV for Ge, 0.00 eV for As and −0.43 eV for Se, in equilibrium with elemental As and solid GeAs₂ from the Materials Project.", "In that growth, with the Fermi level at the valence-band top, the formation energies, in the order in which the donors would pin it, are −0.41 eV for Se on As (+), −0.19 eV for As on Ge (+), −0.13 eV for interstitial Ge (2+), 0.14 eV for interstitial Ge (4+), 0.15 eV for interstitial As (3+), 0.24 eV for interstitial Ge (3+, spin 1/2), 0.37 eV for interstitial As (2+, spin 1/2), 0.43 eV for interstitial Se (2+), 0.78 eV for interstitial Se (3+, spin 1/2), 1.42 eV for Ge on Se (4+), 1.21 eV for Ge on Se (3+, spin 1/2), 1.67 eV for interstitial Se (4+), 1.39 eV for the As vacancy (3+), 0.52 eV for As on Se (+), 1.08 eV for the Ge vacancy (2+), 2.23 eV for the Ge vacancy (4+), 1.18 eV for Se on Ge (2+), 1.26 eV for the As vacancy (2+, spin 1/2), 1.60 eV for Ge on Se (2+), 0.80 eV for Ge on As (+), 3.69 eV for the As₂ vacancy (4+), 0.99 eV for interstitial As (+), 3.12 eV for the As₂ vacancy (3+, spin 1/2), 1.06 eV for interstitial Ge (+, spin 1/2), 2.27 eV for the As₂ vacancy (2+), 1.22 eV for interstitial Se (+, spin 1/2), 1.53 eV for the As vacancy (+), 1.58 eV for Ge on Se (+, spin 1/2), 1.71 eV for Se on Ge (+, spin 1/2), 1.75 eV for the Ge vacancy (+, spin 1/2) and 2.47 eV for the As₂ vacancy (+, spin 1/2). Where a defect costs more at a greater charge, by these energies it never takes that charge with the Fermi level in the gap. For the Se vacancy (2+), a lower form of Ge on Se (2+) and As on Se (3+) there is only a rough estimate from PBEsol, by which each would pin the Fermi level later. Se on As (+) has 1 As at 2.48 Å and 2 Ge at 2.49 to 2.54 Å, where As had 2 Ge at 2.46 Å and 1 As at 2.46 Å.", "n-type limit: not settled, since the whole cell rearranged around interstitial Ge (4−), one form of interstitial As (3−), As on Ge (5−), As on Ge (7−), Se on Ge (4−) and Se on Ge (6−), which might pin first. The structures that did settle put it at 0.14 eV or more, counted from the conduction-band bottom into the gap. With the Fermi level at that value, Ge on As (−) and As on Se (−) cost nothing. This is with chemical potentials, counted from the elements at 0 K, of −0.21 eV for Ge, −0.05 eV for As and −0.35 eV for Se, in equilibrium with solid GeSe₂ from the Materials Project.", "In that growth, with the Fermi level at the conduction-band bottom, the formation energies, in the order in which the acceptors would pin it, are −0.14 eV for Ge on As (−), −0.14 eV for As on Se (−), −0.01 eV for As on Se (3−), 0.13 eV for As on Ge (3−), 0.13 eV for Se on As (3−), 0.44 eV for the As vacancy (3−), 0.76 eV for the Se vacancy (4−), 0.39 eV for Se on As (2−, spin 1/2), 0.80 eV for the Ge vacancy (4−), 0.48 eV for the Se vacancy (2−), 0.24 eV for As on Ge (−), 1.10 eV for the As₂ vacancy (4−), 0.90 eV for the As₂ vacancy (3−, spin 1/2), 0.66 eV for the As vacancy (2−, spin 1/2), 1.05 eV for the Ge vacancy (3−, spin 1/2), 0.71 eV for interstitial Ge (2−), 0.71 eV for As on Ge (2−, spin 1/2), 1.50 eV for interstitial Se (4−), 1.17 eV for interstitial As (3−), 0.91 eV for the As₂ vacancy (2−), 0.46 eV for interstitial As (−), 0.97 eV for Se on Ge (2−), 0.49 eV for Se on As (−), 1.61 eV for interstitial Se (3−, spin 1/2), 1.22 eV for the Ge vacancy (2−), 1.27 eV for interstitial Se (2−), 0.78 eV for the Se vacancy (−, spin 1/2), 1.75 eV for interstitial As (2−, spin 1/2), 0.90 eV for the As vacancy (−), 1.46 eV for the As₂ vacancy (−, spin 1/2), 1.53 eV for interstitial Se (−, spin 1/2), 1.57 eV for interstitial Ge (−, spin 1/2), 1.59 eV for Se on Ge (−, spin 1/2) and 2.19 eV for the Ge vacancy (−, spin 1/2). Where a defect costs more at a greater charge, by these energies it never takes that charge with the Fermi level in the gap. Ge on As (−) has 2 Ge at 2.49 Å and 1 As at 2.53 Å, where As had 2 Ge at 2.46 Å and 1 As at 2.46 Å.", "The Ge vacancy (3+), the Se vacancy (4+), the As₂ vacancy (6+), the As₂ vacancy (5+), Ge on As (3+), Ge on As (2+), Ge on Se (6+), As on Ge (3+), As on Ge (2+), Se on Ge (4+), Se on Ge (3+), Se on As (3+) and Se on As (2+) are left out, since each doesn't hold that charge here, and takes electrons from the valence band or from distant atoms. The Se vacancy (3−), interstitial As (4−), Ge on As (3−), Ge on As (2−), Ge on Se (2−), Ge on Se (−) and As on Se (2−) are left out, since each doesn't hold that charge here, and gives electrons to the conduction band or to distant atoms. Whether a defect holds a charge was tested only in PBEsol or r²SCAN, so a state that is left out might be held with the Fermi level between r²SCAN's band edge and HSE06's. A hole or an electron in a wide orbital that is made of a band's own states is taken to move with that band's edge from r²SCAN to HSE06. The formation energies above include that change, which is 0.42 eV for the As₂ vacancy (4+), 0.21 eV for the As₂ vacancy (3+, spin 1/2), 0.21 eV for interstitial Ge (3+, spin 1/2), 0.42 eV for interstitial Se (4+), 0.21 eV for interstitial Se (3+, spin 1/2), 0.42 eV for Ge on Se (2+), 0.42 eV for Ge on Se (4+), 0.21 eV for Ge on Se (+, spin 1/2), 0.21 eV for Ge on Se (3+, spin 1/2), 0.25 eV for interstitial As (2−, spin 1/2), 0.25 eV for interstitial Se (3−, spin 1/2) and 0.25 eV for As on Ge (2−, spin 1/2)."]}, "run_times": {"this_property": ["Our DFT code, r²SCAN single point (24 atoms, 16 k-points): 13 s on 4 vCPUs (AMD EPYC).", "Our DFT code, r²SCAN single point (24 atoms, 72 k-points): 9 s on 16 vCPUs (AMD EPYC).", "Our DFT code, r²SCAN single point with band energies, 3 runs (24 atoms, 16 k-points): from 11 s (bands at 36 k-points) to 13 s (bands at 52 k-points) on 16 vCPUs (AMD EPYC), summing to 36 s.", "Our DFT code, r²SCAN single point with band energies (24 atoms, 32 k-points, bands at 4 k-points): 28 s on 4 vCPUs (AMD EPYC).", "Our DFT code, HSE06 single point with band energies (24 atoms, 20 k-points, bands at 10 k-points): 6.6 min on 32 vCPUs (AMD EPYC).", "Our DFT code, r²SCAN DFPT Γ-point phonons, permittivity and Born charges with their ground state (24 atoms, 36 k-points, further k-points of its own for the field's response): 2.3 min on 16 vCPUs (AMD EPYC).", "pydefect, finite-size charge corrections, 362 runs: 2 to 5 s each on 4 vCPUs, summing to 15 min.", "Its runs, timed or not, include those on the perfect crystal, and any on an element, but not those behind its hull of competing phases."]}}